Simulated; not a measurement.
{"formula": "Ba2IrNSe", "space_group": "P4/mmm", "property": "plasma frequency and Fermi velocity", "method": {"name": "r²SCAN+rVV10", "program": "The DFT code and BoltzTraP2 26.3.1", "known_error": "In our tests on 28 metals, its plasma frequencies missed the measured ones by 13% in the median and were mostly too high, most of all in the magnets Fe and FeSn, at 1.7 and 2.6 times the measured."}, "notes": ["BoltzTraP2 interpolated the bands from 405 irreducible k-points. The sums over the Fermi surface are at 300 K, without spin–orbit coupling. The plasma frequency is Drude's, unscreened. All electrons are taken to have one mean free path λ, which isn't calculated. Correlations that make electrons heavier are left out."], "caution": "Some of these results are doubtful; see the notes after them.", "structure": {"cell": {"a": 5.748, "c": 3.763}, "sites": [["Ba", "2e", 0, 0.5, 0.5], ["Ir", "1a", 0, 0, 0], ["N", "1b", 0, 0, 0.5], ["Se", "1c", 0.5, 0.5, 0]], "relaxed_in": "r²SCAN+rVV10", "starting_structure": "a calculated one from the Alexandria database"}, "values": {"plasma_frequency_eV": 3.86, "rms_fermi_velocity_1e5_m_per_s": 9.66, "resistivity_times_mean_free_path_1e-16_ohm_m2": 31.9, "lowest_plasma_frequency_eV": 0.38, "highest_plasma_frequency_eV": 6.67, "resistivity_times_mean_free_path_along_best_axis_1e-16_ohm_m2": 10.7, "resistivity_times_mean_free_path_along_worst_axis_1e-16_ohm_m2": null}, "ground_state": {"method": "r²SCAN+rVV10", "program": "dft", "energy_above_hull_meV_per_atom": 88, "magnetic_order": "none"}, "notes_on_the_results": {"notes": ["The plasma frequency is 0.38 eV in the ab plane and 6.67 along c, with a root mean square of 3.86. On their own k-mesh, these sums have 0.15 states per eV and atom at the Fermi level.", "The resistivity times λ is 2900 × 10⁻¹⁶ Ω m² in the ab plane and 10.7 along c, with a harmonic mean of 31.9. A product of over 999 isn't given as a value, since it is only rough, and the k-mesh's noise can make it far too low.", "Its free electrons move almost only along one direction. Such a metal often opens a gap by a Peierls distortion, which needs a larger cell or less symmetry than the relaxation allows."]}, "run_times": {"this_property": ["r²SCAN+rVV10 single point with band energies, 2 runs (5 atoms, 350 k-points): 10 s (bands at 70 k-points) and 24 s (bands at 165 k-points) on 4 vCPUs.", "r²SCAN+rVV10 single point with band energies, 3 runs (5 atoms, 350 k-points): from 6 s (bands at 320 k-points) to 14 s (bands at 405 k-points) on 16 vCPUs, summing to 29 s.", "BoltzTraP2, band interpolation and Boltzmann transport, 3 runs (5 atoms, 2 bands): from 3 s (70 irreducible k-points) to 3 s (405 irreducible k-points) on 4 vCPUs (AMD EPYC), summing to 9 s.", "Together these used 11 vCPU-minutes."]}}